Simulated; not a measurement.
{"formula": "NiInCr4S8", "space_group": "F-43m", "property": "magnetic ground state among collinear orders", "method": {"name": "r²SCAN", "program": "dft", "known_error": "On insulators without a U in our tests, it told rightly whether a magnet has a net moment or is an antiferromagnet in 124 of 135, missed measured ordered moments by 0.4 μB on average, and gave an order to 9 of 22 that really have none. Its competing phases and elements may have used one too. Put on one zero, their energies agreed within 0.13 meV per atom in nine of ten, but about one magnetic run in fifty ended in another state."}, "notes": ["The moments are spins alone, and a site's is that within a sphere whose radius is about 0.4 of its atom's shortest bond.", "A label such as S1 counts that element's sites, in the structure's order.", "r²SCAN's large moments can open a gap in a chalcogenide or pnictide of Fe, Co or Ni that is really a metal, as FeSe is, though a real gap may also be over twice as wide."], "caution": "Some of these results are doubtful; see the notes after them.", "values": {"magnetic_order": "antiferromagnetic", "kind_of_order_is_decided_in_this_method": true, "net_moment_μB_per_formula_unit": 0.0, "site_moments_μB": {"Ni": [0.93, -0.93], "Cr": [2.73, -2.73], "S1": [0.07, -0.07], "S2": [0.05, -0.05]}, "list_of_orders_from_another_structure_or_filling": [{"order": "the ground state's order (spins opposed in 2/3 of the Cr–Cr pairs at 3.44 Å, none at 3.67 Å, 2/3 of the Cr–Ni pairs at 4.16 Å and 2/3 of the Cr–Cr pairs at 6.16 Å)", "energy_meV_per_magnetic_atom": -63}, {"order": "spins opposed in none of the Cr–Cr pairs at 3.44 Å, 2/3 at 3.67 Å, half of the Cr–Ni pairs at 4.16 Å and 2/3 of the Cr–Cr pairs at 6.16 Å", "energy_meV_per_magnetic_atom": -34}, {"order": "spins opposed in 2/3 of the Cr–Cr pairs at 3.44 Å, 2/3 at 3.67 Å, half of the Cr–Ni pairs at 4.16 Å and 1/3 of the Cr–Cr pairs at 6.16 Å", "energy_meV_per_magnetic_atom": -27}, {"order": "Cr opposed to Ni (spins opposed in none of the Cr–Cr pairs at 3.44 Å, none at 3.67 Å, all of the Cr–Ni pairs at 4.16 Å and none of the Cr–Cr pairs at 6.16 Å)", "energy_meV_per_magnetic_atom": -25}, {"order": "parallel spins", "energy_meV_per_magnetic_atom": 0}]}, "structure": {"cell": {"a": 10.04}, "sites": [["Ni", "4a", 0, 0, 0], ["In", "4c", 0.25, 0.25, 0.25], ["Cr", "16e", 0.6307, 0.6307, 0.6307], ["S", "16e", 0.3898, 0.3898, 0.3898], ["S", "16e", 0.8694, 0.8694, 0.8694]], "relaxed_in": "r²SCAN", "starting_structure": "a calculated one, made by putting other elements into a structure from the Materials Project or the Crystallography Open Database and relaxing it with the learned potential PET-OMat"}, "ground_state": {"method": "r²SCAN", "program": "dft", "energy_above_hull_meV_per_atom": 0}, "notes_on_the_results": {"notes": ["By their coarse meshes of k-points, the list's energies can be several meV off.", "The runs in the list of orders had another structure, spin state or filling of the orbitals than the ground state, so their energies don't measure the coupling of its spins.", "Spins are opposed in 2/3 of the Cr–Cr pairs at 3.39 Å and in none at 3.71 Å. The spins form alternating (100) layers, 1.3 to 2.4 Å apart.", "This is the lowest state found from ten collinear starts. The list's distances and energies, per Ni or Cr atom, are from rougher runs with fewer k-points, on the structure to which parallel spins first relaxed. With the two compared states relaxed and with the full k-points, this state lies 51 meV per Ni or Cr atom below parallel spins. The list leaves out further states, from −24 up. In the list, the states at −25 and 0 are metals.", "Parallel spins gain 29 meV per Ni or Cr atom by a distortion that changes the crystal's symmetry, to which an opposed order led, and the comparison allows for that.", "In its magnetic order, a distortion strains the crystal by up to 2.1% and shifts atoms by up to 0.08 Å, which is averaged out in the structure that is given. Before that averaging, Cr has 6 S at 2.39 to 2.45 Å."]}}